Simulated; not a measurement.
{"fragment": "ring-C6", "formula": "C6", "abbreviations": {"ring-C6": "a ring of bare carbon atoms, C6"}, "face": "NiSi(111)", "about": "Part of a survey of atoms and small clusters of C, B, Si and P, some with N or O, which a precursor or co-reactant might leave in the thermal atomic layer deposition of NiSi on itself. The slab was cut from the crystal at rev-vdW-DF2's lattice (a = 5.156, b = 3.364, c = 5.600 Å), and is 8.2 Å thick, with its lowest 57% of atoms held and Ni and Si outermost. In rev-vdW-DF2 it had the lowest surface energy, by only 1 to 3%, of 39 endings of 9 low-index faces that aren't polar, each in its smallest cell, at chemical potentials midway between those of the film's equilibria with its two neighbouring solids. In rev-vdW-DF2's tests of this slab with Cl, CO and an adatom, a finer k-mesh than the energies' moved an energy of adsorption by up to 0.01 eV (0.8%), a wider cell (where the site was the same) by 0.009 eV (0.7%), and more held layers by 0.03 eV (2.3%), where the percentages are of those energies' mean size.", "method": "Plane-wave PAW DFT. rev-vdW-DF2 made the structures and vibrations, from starts that learned potentials proposed, and r²SCAN+rVV10, optB88-vdW and RPBE are single points on those structures. optB88-vdW is close kin to rev-vdW-DF2, so their agreement shows little, and RPBE has no dispersion, so it binds large fragments too weakly. A star marks what is adsorbed. Each fragment is alone in its cell on a clean face, where a film that grows is crowded and rough. Energies are electronic, with no zero-point energy unless they say so. The slab is Ni42Si48, with its lowest 51 atoms held, in a cell of 1.16 nm² by 22.5 Å, with a dipole correction. Its k-mesh is 2×2 shifted for structures and 3×3 shifted for energies, which are extrapolated from a Gaussian smearing of 0.2 eV. Each energy had a search for lower electronic states. rev-vdW-DF2's also tested for a magnet, and the other methods have spin only where it found one. Free molecules and solids were relaxed in rev-vdW-DF2 too, in cells and meshes of their own, and each method has one cutoff for them and the slab. Atoms count as bonded within 1.22 times the sum of their covalent radii plus 0.1 Å, and hollows of different stacking aren't told apart. Wavenumbers are with the slab held still, so by the reduced mass the stretch of a bond to one of its atoms is too low, by up to about half where that atom is much the lighter.", "search": "The learned potential PET-MAD relaxed 112 starts, which were made by docking it at random sites. It then tried 96 changes to the lowest. Another learned potential relaxed 144 more starts. DFT relaxed 2 of the proposed structures.", "known_errors": ["Against 9 binding energies of H, O and small molecules on Ru, Rh and Ir, derived from measurements, the mean absolute error was 0.33 eV (29% of the mean size) in rev-vdW-DF2, 0.49 (43%) in r²SCAN+rVV10, 0.33 (29%) in optB88-vdW and 0.29 (25%) in RPBE. In rev-vdW-DF2, all of them were too strong. RPBE's error is mostly that of NH₃ and two alkanes, which it binds too weakly or not at all. In rev-vdW-DF2, 7 differences between them of over 0.2 eV (0.61 on average) were 25% off, and 100% had the right sign. So rev-vdW-DF2 missed our pass mark (0.2 eV and 25%, with differences under 50% off and 85% right in sign). Trends between faces are barely tested. No measured case had a halogen, a precursor or a large ligand, or was on Mo or a compound.", "No measured case had B, Si, P, a bare cluster or a C–C scission, and the error in an energy of formation grows with each atom.", "A random 75 early fragments were searched again, about three times as hard and from another seed. In rev-vdW-DF2 that found a state over 0.1 eV lower (3% of a mean formation energy) in 6 of them, by at most 0.8 eV. The larger ones among them had had about 50 to 65 starts on PET-MAD, where later ones have 112."], "first_starts_that_became_something_else_on_PET-MAD": {"[C]1[C][C]2[C][C]2[C]1*": 6}, "formation_energy_eV": {"reaction": "6 CH4(g) → ring-C6* + 12 H2(g)", "rev-vdW-DF2": 10.47, "r²SCAN+rVV10": 11.38, "optB88-vdW": 10.5, "RPBE": 12.11, "range": "1.64 eV, 15% of their mean size (0.91 eV without RPBE)", "signs": "agree"}, "formation_energy_per_atom_eV": {"rev-vdW-DF2": 1.75, "r²SCAN+rVV10": 1.9, "optB88-vdW": 1.75, "RPBE": 2.02}, "in_rev-vdW-DF2": {"bonded": "C to 1 Ni and 1 Si (×4); C to 1 Si (×2)", "bonds_to_the_slab_Å": {"C1–Si(s)": [1.94], "C1–Ni(s)": [2.27], "C2–Si(s)": [1.94], "C2–Ni(s)": [1.99], "C3–Si(s)": [1.88], "C3–Ni(s)": [2.26], "C4–Si(s)": [1.9], "C5–Ni(s)": [2.0], "C5–Si(s)": [2.37], "C6–Si(s)": [1.83]}, "own_bonds_Å": {"C1–C2": 1.44, "C2–C3": 1.46, "C3–C4": 1.44, "C4–C5": 1.4, "C1–C6": 1.42, "C5–C6": 1.43}, "bader_charge_e": -3.68, "bader_charges_e": {"C1": -0.67, "C2": -0.68, "C3": -0.71, "C4": -0.68, "C5": -0.21, "C6": -0.73}, "work_function_eV": {"clean": 4.92, "with_it": 5.02}, "d_band_centre_of_the_bonded_atoms_when_clean_eV": -1.96, "largest_move_of_a_slab_atom_Å": 1.54, "poses_and_their_eV_above_it_on_the_structures_mesh": [["C to 1 Ni and 1 Si (×4); C to 1 Si (×2)", 0.0], ["C to 1 Si (×2); C to 1 Ni and 1 Si (×3); C to 1 Ni", 0.4]], "structure_Å": "C1 0.00 0.00 0.82; C2 -1.19 -0.78 1.03; C3 -2.44 -0.05 0.85; C4 -2.53 1.39 0.84; C5 -1.35 2.14 0.94; C6 -0.12 1.42 0.85; Ni(s) -1.24 -0.68 -0.96; Si(s) 1.45 -0.77 -0.21; Si(s) -1.15 -2.63 0.43; Si(s) -3.59 -1.02 -0.27; Si(s) -3.90 2.22 -0.17; Si(s) 0.47 2.42 -0.55; Ni(s) -1.31 3.90 0.00"}, "notes_on_the_results": {"doubts": ["It moves an atom of the slab by 1.54 Å, so it doesn't simply lie on the face as that was cut."]}, "run_times": ["a search for a fragment's poses with the learned potential PET-MAD (96 atoms): 1,158 s on 16 vCPUs (Intel Xeon).", "relaxations with a learned potential, and not DFT (96 atoms): 24 s on one shared H100.", "rev-vdW-DF2 relaxation of a slab, 3 runs (90 to 96 atoms): 40 to 195 s each on 16 vCPUs (AMD EPYC, Intel Xeon).", "rev-vdW-DF2 single point on a slab, with a search for lower electronic states, 3 runs (90 to 96 atoms): 17 to 580 s each on 16 vCPUs (AMD EPYC, Intel Xeon).", "r²SCAN+rVV10 single point on a slab, with a search for lower electronic states, 2 runs (90 to 96 atoms): 106 to 439 s each on 16 vCPUs (AMD EPYC, Intel Xeon).", "optB88-vdW single point on a slab, with a search for lower electronic states, 2 runs (90 to 96 atoms): 37 to 78 s each on 16 vCPUs (AMD EPYC, Intel Xeon).", "RPBE single point on a slab, with a search for lower electronic states, 2 runs (90 to 96 atoms): 27 to 93 s each on 16 vCPUs (AMD EPYC, Intel Xeon).", "rev-vdW-DF2 force constants of an adsorbate by finite differences in the DFT code (96 atoms): 760 s on 16 vCPUs (AMD EPYC)."]}